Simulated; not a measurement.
{"formula": "CsNaB2Cl8", "space_group": "P-3", "property": "orbital make-up of the electronic states", "method": {"name": "r²SCAN+rVV10, with Löwdin's projections of the states", "program": "our DFT code", "known_error": "In our tests on 61 crystals, our DFT code and VASP agreed within 0.05 eV on a centre and 1 point on a share nine times in ten, but another choice of orbitals often changes a share by 10 to 60% of itself, and typically moves a centre by 0.1 eV, or by 0.3 for an early metal's d and 0.7 for a metal's p."}, "notes": ["Our DFT code projects the states on free atoms' orbitals, made orthogonal by Löwdin's method, and our own script averages over energy, so counts and shares are approximate.", "A shell's centre is the mean energy of the middle 80% of its filled states, over all its element's atoms, and its marks are the means around their 10% and 90% points. Its count includes its share of the bonds, so a formally empty shell has one too.", "Energies are from the valence-band top, and states are counted down to −17 eV. A shell may have gaps between its marks, so its centre is a mean and needn't be a level. Weight in a distant band can pull a mark far out, and the centre too.", "The shares of the highest filled and the lowest empty state are means over any states that are degenerate with them. Those within 0.3 eV can differ, since a flatter band nearby can outweigh that state.", "The empty d shell of Cs isn't projected on, so the other atoms' shares take in part of that weight.", "These states are calculated without spin–orbit coupling, which would split Cs 5p.", "The remaining notes are on the crystal's structure and ground state.", "The gap of a halide in r²SCAN+rVV10 is typically 25 to 35% too narrow, by our tests."], "caution": "Some of these results are doubtful; see the notes after them.", "values": {"filled_shells": {"Cs 5p": {"electrons_per_atom": 6.0, "centre_eV": -5.65, "lower_mark_eV": -5.8, "upper_mark_eV": -5.0}, "B 2p": {"electrons_per_atom": 2.1, "centre_eV": null, "lower_mark_eV": null, "upper_mark_eV": -3.6}, "Cl 3p": {"electrons_per_atom": 5.3, "centre_eV": -1.57, "lower_mark_eV": -4.5, "upper_mark_eV": -0.2}}, "shares_within_0.3_eV_of_the_valence_band_top_percent": {"Cl 3p": 99, "the rest": 1}, "shares_within_0.3_eV_of_the_conduction_band_bottom_percent": {"Cl 3p": 21, "B 2p": 9, "the rest": 69}, "shares_of_the_highest_filled_state_percent": {"Cl 3p": 99, "the rest": 1}, "shares_of_the_lowest_empty_state_percent": {"Cl 3p": 22, "B 2p": 8, "the rest": 70}}, "structure": {"cell": {"a": 6.093, "c": 9.121}, "sites": [["Cs", "1a", 0, 0, 0], ["Na", "1b", 0, 0, 0.5], ["B", "2d", "1/3", "2/3", 0.2489], ["Cl", "2d", "1/3", "2/3", 0.0454], ["Cl", "6g", 0.0343, 0.3876, 0.315]], "relaxed_in": "r²SCAN+rVV10", "starting_structure": "a calculated one from the Alexandria database"}, "ground_state": {"method": "r²SCAN+rVV10", "program": "our DFT code", "energy_above_hull_meV_per_atom": 2, "magnetic_order": "none"}, "notes_on_the_results": {"notes": ["Part of B 2p lies far down, among the s bands, which pull its lower mark down to −14.0 eV, and can pull its centre too, which comes out at −7.33 eV, so neither is given as a value.", "The highest energy at which Cs 5p holds most of the states is −5.45 eV, and the next band begins 1.40 eV above that.", "The rest of the states lies in shells that aren't named, such as most elements' outer s, or in no orbital, as between the atoms. At the conduction-band bottom it is so large that the named shells are a poor description. Most metals' empty p shells aren't projected on, so their neighbours' counts and shares take in part of that weight."]}, "run_times": {"this_property": ["Our DFT code, r²SCAN+rVV10 single point with density of states (12 atoms, 75 k-points, 726-point k-mesh for the density of states): 30 s on 16 vCPUs (Intel Xeon)."]}}